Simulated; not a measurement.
{"formula": "Li3Sc2PuS6", "space_group": "C2/m", "property": "magnetic ground state among collinear orders", "method": {"name": "r²SCAN", "program": "dft", "known_error": "On compounds of Ce, Yb and the actinides in our tests, it told rightly whether a magnet has a net moment or is an antiferromagnet in 29 of 41, and gave moments to 30 of 43 that have no magnetic order."}, "notes": ["The moments are spins alone, and a site's is that within a sphere whose radius is about 0.4 of its atom's shortest bond.", "The values with spin–orbit coupling rest on a further run, with no atom moved and the spins started along c. All the others leave it out. A small change in an actinide's spin doesn't show that the coupling matters little.", "A partly filled 5f shell has several states in r²SCAN, and a calculation can end in one that is up to 0.1 eV per atom above the lowest, with another gap and another ranking of the magnetic orders.", "The moments on plutonium are the spins alone, without the orbital moment, which opposes the spin and is usually as large or larger. The real moments on plutonium, and their order, may be quite different, or they may vanish. With five 5f electrons plutonium's real moment is about 1 μB at most, and with six it is zero, so a larger spin here doesn't mean a larger real moment.", "r²SCAN puts the filled 5f levels of plutonium too high and the empty ones too low, so the real gap may be much wider than r²SCAN's.", "With spin–orbit coupling a gap in r²SCAN is usually too narrow, so it needn't be nearer the real one than the gap without."], "caution": "Some of these results are doubtful; see the notes after them.", "structure": {"cell": {"a": 6.604, "b": 11.405, "c": 6.482, "beta": 109.74}, "sites": [["Li", "2a", 0, 0, 0], ["Li", "4g", 0, 0.3293, 0], ["Sc", "4h", 0, 0.1664, 0.5], ["Pu", "2d", 0, 0.5, 0.5], ["S", "4i", 0.2298, 0, 0.7453], ["S", "8j", 0.2435, 0.1756, 0.2576]], "relaxed_in": "r²SCAN", "starting_structure": "a calculated one from the Alexandria database"}, "values": {"magnetic_order": "antiferromagnetic", "kind_of_order_is_decided_in_this_method": false, "net_moment_μB_per_formula_unit": 0.0, "site_moments_μB": {"Pu": [4.65, -4.65]}, "with_spin_orbit": {"sizes_of_spin_moments_μB": {"Pu": 4.48}}, "without_it_on_the_same_k_points": {"sizes_of_spin_moments_μB": {"Pu": 4.65}}, "list_of_orders": [{"order": "the ground state's order (spins opposed in all of the Pu–Pu pairs at 6.48 Å and 2/3 at 6.59 Å)", "energy_meV_per_magnetic_atom": -0.5}, {"order": "spins opposed in none of the Pu–Pu pairs at 6.48 Å and 2/3 at 6.59 Å", "energy_meV_per_magnetic_atom": -0.1}, {"order": "parallel spins", "energy_meV_per_magnetic_atom": 0}, {"order": "spins opposed in all of the Pu–Pu pairs at 6.48 Å and none at 6.59 Å", "energy_meV_per_magnetic_atom": 0.6}]}, "ground_state": {"method": "r²SCAN", "program": "dft", "energy_above_hull_meV_per_atom": 18}, "notes_on_the_results": {"notes": ["By their coarse meshes of k-points, the list's energies can be several meV off.", "The magnetic order is undecided, since the lowest states are too close to rank with confidence. One of them has a net moment of 5.0 μB per formula unit, and the values are for another. Spins are opposed in all of the Pu–Pu pairs at 6.48 Å and in 2/3 at 6.59 Å. With its spins parallel, the net moment is 5.00 μB per formula unit, which counts the spin outside the spheres too.", "This is the lowest state found from six collinear starts. The list's distances and energies, per Pu, are from rougher runs with fewer k-points, on the structure relaxed from parallel spins. With the full k-points, and relaxed only where that promised a gain, this state lies 0.3 meV per Pu below parallel spins. Relaxing this order promised next to no gain, so its structure is the one to which the parallel start relaxed. The gap depends on the order: in r²SCAN and on the same k-points, another state, with a net moment of 5.0 μB per formula unit, has a gap that is 0.10 eV narrower."]}}